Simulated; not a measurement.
{"series": "H beside Al on the In site of bixbyite In₂O₃ in a stack of amorphous Al₂O₃ on bixbyite In₂O₃(001), by its depth at interface 1, bixbyite In₂O₃(001) under amorphous Al₂O₃", "what_changes": "its depth, and with it the local bonds and strain, which differ from site to site", "about": "These values are gathered from the members' own records, and the series may have further members that aren't given here. A pair of members is compared in the methods that have both. The methods disagree on it if two put it in opposite orders, each by more than any stated margin, and it's otherwise too close to tell if one is within that margin. Signs are counted likewise. A percentage is null where the mean size is within the margin. Agreement between methods doesn't show that they're right.", "quantities": [{"quantity": "the binding energy against the free atoms or radicals, in eV, with the Fermi level at mid-gap in bixbyite In₂O₃", "methods_and_checks": ["Plane-wave PAW DFT, with waves that fade out about a cutoff of 510 eV and end at 561, the one k-point (¼, ¼, ¼) and 0.01 eV of Gaussian smearing. The meta-GGA r²SCAN and the screened hybrid HSE06 each relaxed all the atoms, at a fixed lattice. The learned potential PET-MAD proposed the forms. Each defect is in its lowest held charge, and a group such as OH is whole unless a note says otherwise. A layer's band edges are calculated apart, in the same functional on a k-mesh, and lined up by the potential at its inner atoms. They are the bulk material's, and lack a thin layer's confinement, though a monolayer's are those of the lone sheet. A crystal's have r²SCAN's shift from spin–orbit coupling, which nothing else has, and a glass's lie in the tails of its bands. Against 10 measured activation energies of H₂'s reaction with dangling bonds and of the H's loss, with zero-point terms, HSE06 was 0.35 eV off on average (16% of their size). That missed our marks, but beat predicting no change between like cases. The others' mean misses were: HISS 0.36 eV (17%), r²SCAN 0.39 eV (18%). At the Si and Ge of a channel, its barriers counted from H₂ in the gas were on average 0.33 eV too low (21%), and its energies to free an H atom 0.48 eV too high (18%). Some of the measured barriers count from H₂ dissolved in the oxide, which could move that first error by 0.1 eV (6%) either way. Those are all in Si, SiGe, SiC or SiO₂, and no other material's, passivant's or step's energy was checked. r²SCAN's anharmonic X–H stretches were on average 2.6% from 12 measured ones, some of them on free surfaces. That failed our check, as it did no better between like cases than predicting no change. Against 10 measured levels of dangling bonds at Si and SiC under SiO₂, HSE06 was 0.58 eV off on average (28% of the gap). That failed our check, as it did no better between like cases than predicting no change. On Si its +1/0 levels were on average 0.31 eV too low (28%), and its 0/−1 levels 0.13 eV too high (12%). On SiC those of a C adatom over a second-layer C, which may not be the measured centre, were 2.01 eV too high (62%). Against 46 measured levels of main-group defects in bulk crystals, placed in the middle of such stacks' channels, HSE06 gave a value for 43, and was 0.13 eV off on average (7% of the gap). That missed our marks, but beat predicting no change between like cases. Against 24 measured levels of transition metals placed likewise, HSE06 was 0.18 eV off on average (13% of the gap). That passed our check. Against 9 measured levels in insulators, which are less surely assigned, HSE06 gave a value for 7, and was 0.54 eV off on average (8% of the insulator's calculated gap), mostly too low. That missed our marks, but beat predicting no change between like cases. Against 36 measured valence offsets at insulators, HSE06 was 0.73 eV off on average (36% of their size), mostly too low. That missed our marks, but beat predicting no change between like cases. HSE06's isotropic hyperfine couplings were a median of 22% from 9 measured ones. That missed our marks, but beat predicting no change between like cases. On amorphous Al₂O₃ on bixbyite In₂O₃(001): The disorder of so small a cell leaves a built-in field of about 0.5 V/nm in the film, in HSE06, which shifts its levels with depth."], "members": [{"member": "at a depth of 1.1 Å (In47, which was bonded to six O)", "note": "At mid-gap HSE06 has the charge 0 when bare, and +1 with the passivant. Bare: In HSE06's charge +2 the stack's own anions have bonded to each other (O194–O216), which takes two holes. A level that makes such a bond may be the stack's own, and the search reaches it beside only some defects.", "HSE06": 4.81, "HISS": 5.11, "r²SCAN": 4.44}, {"member": "at a depth of 3.7 Å (In38, which was bonded to six O)", "note": "At mid-gap HSE06 has the charge 0 when bare, and +1 with the passivant. With the passivant: In charge +1 the atoms ended in different forms in HSE06 and r²SCAN, so part of their difference is one of structure.", "HSE06": 3.91, "HISS": 4.04, "r²SCAN": 3.62}, {"member": "at a depth of 6.6 Å (In25, which was bonded to six O)", "note": "At mid-gap HSE06 has the charge 0 when bare, and +1 with the passivant. Bare: In HSE06's charge +2 the stack's own anions have bonded to each other (O71–O72), which takes two holes. A level that makes such a bond may be the stack's own, and the search reaches it beside only some defects. With the passivant: In HSE06's charge +3 the stack's own anions have bonded to each other (O71–O72), which takes two holes. A level that makes such a bond may be the stack's own, and the search reaches it beside only some defects.", "HSE06": 3.98, "HISS": 4.12, "r²SCAN": 3.66}], "agreement": {"margin": 0.05, "all methods": {"on_each_member's_sign": {"agree": 3, "disagree": 0}, "on_each_pair's_order": {"agree": 2, "disagree": 0, "too_close_to_tell": 1}}, "HISS against HSE06": {"on_each_member's_sign": {"agree": 3, "disagree": 0}, "on_each_pair's_order": {"agree": 3, "disagree": 0}, "mean_difference": 0.19, "mean_absolute_difference_as_percent_of_the_mean_size": 4.5, "mean_absolute_difference_in_changes_between_members_as_percent_of_their_mean_size": 18.9}, "r²SCAN against HSE06": {"on_each_member's_sign": {"agree": 3, "disagree": 0}, "on_each_pair's_order": {"agree": 2, "disagree": 0, "too_close_to_tell": 1}, "mean_difference": -0.327, "mean_absolute_difference_as_percent_of_the_mean_size": 7.7, "mean_absolute_difference_in_changes_between_members_as_percent_of_their_mean_size": 8.9}}}, {"quantity": "the energy that passivation takes up, in eV, with atoms exchanged with their elements and the Fermi level at mid-gap in bixbyite In₂O₃", "methods_and_checks": ["Plane-wave PAW DFT, with waves that fade out about a cutoff of 510 eV and end at 561, the one k-point (¼, ¼, ¼) and 0.01 eV of Gaussian smearing. The meta-GGA r²SCAN and the screened hybrid HSE06 each relaxed all the atoms, at a fixed lattice. The learned potential PET-MAD proposed the forms. Each defect is in its lowest held charge, and a group such as OH is whole unless a note says otherwise. A layer's band edges are calculated apart, in the same functional on a k-mesh, and lined up by the potential at its inner atoms. They are the bulk material's, and lack a thin layer's confinement, though a monolayer's are those of the lone sheet. A crystal's have r²SCAN's shift from spin–orbit coupling, which nothing else has, and a glass's lie in the tails of its bands. Against 10 measured activation energies of H₂'s reaction with dangling bonds and of the H's loss, with zero-point terms, HSE06 was 0.35 eV off on average (16% of their size). That missed our marks, but beat predicting no change between like cases. The others' mean misses were: HISS 0.36 eV (17%), r²SCAN 0.39 eV (18%). At the Si and Ge of a channel, its barriers counted from H₂ in the gas were on average 0.33 eV too low (21%), and its energies to free an H atom 0.48 eV too high (18%). Some of the measured barriers count from H₂ dissolved in the oxide, which could move that first error by 0.1 eV (6%) either way. Those are all in Si, SiGe, SiC or SiO₂, and no other material's, passivant's or step's energy was checked. r²SCAN's anharmonic X–H stretches were on average 2.6% from 12 measured ones, some of them on free surfaces. That failed our check, as it did no better between like cases than predicting no change. Against 10 measured levels of dangling bonds at Si and SiC under SiO₂, HSE06 was 0.58 eV off on average (28% of the gap). That failed our check, as it did no better between like cases than predicting no change. On Si its +1/0 levels were on average 0.31 eV too low (28%), and its 0/−1 levels 0.13 eV too high (12%). On SiC those of a C adatom over a second-layer C, which may not be the measured centre, were 2.01 eV too high (62%). Against 46 measured levels of main-group defects in bulk crystals, placed in the middle of such stacks' channels, HSE06 gave a value for 43, and was 0.13 eV off on average (7% of the gap). That missed our marks, but beat predicting no change between like cases. Against 24 measured levels of transition metals placed likewise, HSE06 was 0.18 eV off on average (13% of the gap). That passed our check. Against 9 measured levels in insulators, which are less surely assigned, HSE06 gave a value for 7, and was 0.54 eV off on average (8% of the insulator's calculated gap), mostly too low. That missed our marks, but beat predicting no change between like cases. Against 36 measured valence offsets at insulators, HSE06 was 0.73 eV off on average (36% of their size), mostly too low. That missed our marks, but beat predicting no change between like cases. HSE06's isotropic hyperfine couplings were a median of 22% from 9 measured ones. That missed our marks, but beat predicting no change between like cases. On amorphous Al₂O₃ on bixbyite In₂O₃(001): The disorder of so small a cell leaves a built-in field of about 0.5 V/nm in the film, in HSE06, which shifts its levels with depth."], "members": [{"member": "at a depth of 1.1 Å (In47, which was bonded to six O)", "note": "At mid-gap HSE06 has the charge 0 when bare, and +1 with the passivant. Bare: In HSE06's charge +2 the stack's own anions have bonded to each other (O194–O216), which takes two holes. A level that makes such a bond may be the stack's own, and the search reaches it beside only some defects.", "HSE06": -2.54, "HISS": -2.85, "r²SCAN": -2.1}, {"member": "at a depth of 3.7 Å (In38, which was bonded to six O)", "note": "At mid-gap HSE06 has the charge 0 when bare, and +1 with the passivant. With the passivant: In charge +1 the atoms ended in different forms in HSE06 and r²SCAN, so part of their difference is one of structure.", "HSE06": -1.64, "HISS": -1.78, "r²SCAN": -1.28}, {"member": "at a depth of 6.6 Å (In25, which was bonded to six O)", "note": "At mid-gap HSE06 has the charge 0 when bare, and +1 with the passivant. Bare: In HSE06's charge +2 the stack's own anions have bonded to each other (O71–O72), which takes two holes. A level that makes such a bond may be the stack's own, and the search reaches it beside only some defects. With the passivant: In HSE06's charge +3 the stack's own anions have bonded to each other (O71–O72), which takes two holes. A level that makes such a bond may be the stack's own, and the search reaches it beside only some defects.", "HSE06": -1.72, "HISS": -1.86, "r²SCAN": -1.33}], "agreement": {"margin": 0.05, "all methods": {"on_each_member's_sign": {"agree": 3, "disagree": 0}, "on_each_pair's_order": {"agree": 2, "disagree": 0, "too_close_to_tell": 1}}, "HISS against HSE06": {"on_each_member's_sign": {"agree": 3, "disagree": 0}, "on_each_pair's_order": {"agree": 3, "disagree": 0}, "mean_difference": -0.197, "mean_absolute_difference_as_percent_of_the_mean_size": 10.0, "mean_absolute_difference_in_changes_between_members_as_percent_of_their_mean_size": 18.9}, "r²SCAN against HSE06": {"on_each_member's_sign": {"agree": 3, "disagree": 0}, "on_each_pair's_order": {"agree": 2, "disagree": 0, "too_close_to_tell": 1}, "mean_difference": 0.397, "mean_absolute_difference_as_percent_of_the_mean_size": 20.2, "mean_absolute_difference_in_changes_between_members_as_percent_of_their_mean_size": 8.9}}}]}